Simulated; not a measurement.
{"step": "Ru(dmpd)2* + O* → Ru(CH3C(CH2)CHC(CH2)CH2)(dmpd)* + OH*", "covered_by": "O*, 10 in the cell, or 5.9 a nm²", "abbreviations": {"dmpd": "2,4-dimethylpentadienyl, C7H11"}, "face": "Ru(10-15)", "about": "Part of a network of reactions for the thermal atomic layer deposition of Ru on itself. The slab was cut from the crystal at rev-vdW-DF2's lattice (a = 2.711, c = 4.276 Å), and is 7.2 Å thick, with its lowest 50% of atoms held. It has narrow (0001) terraces, between steps of both close-packed sorts. In rev-vdW-DF2's tests of this slab with Cl, CO and an adatom, a finer k-mesh than the energies' moved an energy of adsorption by up to 0.01 eV (0.6%), a wider cell (where the site was the same) by 0.01 eV (0.6%), and more held layers by 0.13 eV (7.0%), where the percentages are of those energies' mean size.", "method": "Plane-wave PAW DFT in our DFT code. rev-vdW-DF2 made the structures and vibrations, from starts that learned potentials proposed, and r²SCAN+rVV10, optB88-vdW and RPBE are single points on those structures. optB88-vdW is close kin to rev-vdW-DF2, so their agreement shows little. RPBE has no dispersion, so it binds large fragments too weakly, to the slab and to each other. A star marks what is adsorbed. Energies are electronic, with no zero-point energy unless they say so. PET-MAD ran with D3 dispersion. The slab is Ru100, with its lowest 50 atoms held, in a cell of 1.69 nm² by 25 Å, with a dipole correction. Its k-mesh is 2×2 shifted for structures and 2×2 shifted for energies, which are extrapolated from a Gaussian smearing of 0.2 eV. Each energy had a search for lower electronic states. rev-vdW-DF2's also tested for a magnet, and the other methods have spin only where it found one. In a bond or a structure the slab's atoms are marked (s) and the layer's (l), and z is from the slab's highest atom under the layer alone. Atoms count as bonded within 1.22 times the sum of their covalent radii plus 0.1 Å, and hollows of different stacking aren't told apart. Wavenumbers are with the slab held still, so by the reduced mass the stretch of a bond to one of its atoms is too low, by up to about half where that atom is much the lighter. The layer is held still too, so the stretch of a heavy atom's bond to one of its light atoms can be several times too low. The layer's copies are spectators, and whatever the equation names is added to them. Every structure has that same count, which stay whole on the slab but are arranged anew, and its energy is taken against the layer alone, as its own search arranged it, which needn't be the lowest way. What is added can squeeze the spectators into the rest of a small cell, which can cost more than on a wide face at this coverage. Only a metal atom that is added, bare or in a complex, may bond to spectators, and not if one of its ligands is their like. Any other bond to one counts as another species, and so as another step. Whether such a layer would form, or last at a process's temperature, isn't tested here. Each reactant and product is at its lowest found, in a cell of its own with the whole layer. But Ru(dmpd)2* was sought by landing the free molecule, so a lower form may lie behind a barrier. A path may pass through such a form, and the values still count from the given one.", "the_layer_alone_in_rev-vdW-DF2": {"copies_by_their_bonds": {"O to 3 Ru": 8, "O to 2 Ru": 2}}, "search": "The learned potential PET-MAD began 18 scans and 40 guesses with the bonds half made, tried tops in 112 further arrangements of the spectators, and refined the lowest. DFT tried 2 of its lowest paths, and a lower one may exist. Moves between sites, of the spectators too, are taken to be faster than the step.", "known_errors": ["Against 15 barriers of small molecules on Ru, Rh, Ir and NiAl, derived from measurements (three are those of functionals that match molecular beams, one of them RPBE), the mean absolute error was 0.41 eV (46% of the mean size) in rev-vdW-DF2, 0.50 (55%) in r²SCAN+rVV10, 0.35 (39%) in optB88-vdW and 0.16 (18%) in RPBE. On average rev-vdW-DF2 put the 7 from the gas 0.56 eV (77%) too low, the 5 splittings on the surface 0.29 eV (31%) too low and the 3 recombinations 0.28 eV (22%) too high. In rev-vdW-DF2, 29 differences between them of over 0.2 eV (0.87 on average) were 58% off, and 86% had the right sign. So rev-vdW-DF2 missed our pass mark (0.2 eV and 25%, with differences under 50% off and 85% right in sign). RPBE met it. Trends between faces are barely tested. No measured case had a halogen, a precursor or a large ligand, or was on Mo or a silicide.", "In all 26 whole reactions that were checked against tabulated enthalpies (of metal halides, carbonyls and RuO₄), all four methods put the way from the gaseous precursor to the film too far uphill, by a mean 1.6 to 1.9 eV a molecule (47% to 57% of the mean size). Their spread doesn't show this error, and how it's shared among the steps is unknown.", "That check is of clean faces. Among spectators only two values were checked, water's binding among O on Ru and CO's barrier to burning among O on Rh (with 0.44 of a layer, against the measured 0.5), and the mean absolute error was 0.18 eV (20% of the mean size) in rev-vdW-DF2, 0.33 (37%) in r²SCAN+rVV10, 0.18 (21%) in optB88-vdW and 0.27 (30%) in RPBE. These are too few for a pass.", "A lower arrangement may exist. A fragment that is no step's reactant has seldom had such a start.", "Of 161 random states and tops on covered faces, a search twice as long from another seed found one lower by over 0.1 eV for 29 (18%), by 1.12 eV at most, and only a higher one for 25. It found one for 1 of the 2 that had none.", "In 14 random cases with no spin in the narrower cells, VASP's r²SCAN+rVV10 gave the saddles' heights over their two ends within 0.008 eV of this program's on average (1.0% of their mean size), and 0.04 eV at worst."], "outcome": "The top is a saddle that was converged on DFT's forces, with a negative curvature along its mode. DFT relaxations from its two sides gave the structures before and after it. Those could stop at 0.05 eV/Å, so either may be a shelf and no true minimum.", "top_above_the_reactants_eV": {"covered": {"rev-vdW-DF2": 1.36, "r²SCAN+rVV10": 1.41, "optB88-vdW": 1.35, "RPBE": 1.12, "range": "0.29 eV, 22% of their mean size (0.06 eV without RPBE)"}, "clean": {"rev-vdW-DF2": 2.24, "r²SCAN+rVV10": 2.35, "optB88-vdW": 2.25, "RPBE": 2.39}}, "rise_of_the_top_from_the_clean_face_eV": {"rev-vdW-DF2": 1.91, "r²SCAN+rVV10": 1.99, "optB88-vdW": 1.66, "RPBE": 2.09, "range": "0.43 eV, 22% of their mean size (0.33 eV without RPBE)", "signs": "agree"}, "rates": {"about": "By transition-state theory, at kT/h over the highest in free energy of the top and the two sides, with no tunnelling, diffusion or count of equivalent paths. Where two fragments meet, a constant is per site, and is to be multiplied by both coverages. The adsorbate's atoms vibrate harmonically on a rigid slab, with imaginary modes and those under 50 cm⁻¹ raised to that, which understates the entropy of what is loosely bound. They leave out the layer's own vibrations and the entropy of its arrangements. The products apart have no energy here, so no rise to them is counted.", "°C": [200, 300, 400], "forward": {"rev-vdW-DF2_zero_point_change_to_the_top_eV": -0.11, "rev-vdW-DF2_prefactor_over_the_top_at_300_°C_per_s": "8.1e+12", "log10_rate_constant_per_s": {"rev-vdW-DF2": [-0.4, 2.0, 3.6], "r²SCAN+rVV10": [-1.0, 1.5, 3.2], "optB88-vdW": [-0.3, 2.0, 3.7], "RPBE": [2.1, 4.0, 5.4], "range": [3.1, 2.5, 2.2], "range_without_RPBE": [0.7, 0.5, 0.5]}}}, "in_rev-vdW-DF2": {"apart": {"Ru(dmpd)2*": "Ru to 5 Ru; H to 1 Ru; C to 1 Ru (×5); C to 2 Ru", "O*": "O to 3 Ru"}, "along_the_path": {"before": {"eV_against_the_top_on_the_structures_mesh": -0.89, "parting_C34–H35_Å": 1.09, "forming_H35–O38_Å": 2.24, "bonded": "Ru to 5 Ru; H to 1 Ru; C to 1 Ru (×5); C to 2 Ru; O to 4 Ru"}, "top": {"eV_against_the_top_on_the_structures_mesh": 0.0, "parting_C34–H35_Å": 1.39, "forming_H35–O38_Å": 1.19, "bonded": "Ru to 5 Ru; C to 1 Ru (×5); H to 1 Ru; C to 2 Ru; O to 2 Ru"}, "after": {"eV_against_the_top_on_the_structures_mesh": -0.21, "parting_C34–H35_Å": 1.9, "forming_H35–O38_Å": 0.99, "bonded": "Ru to 5 Ru; C to 1 Ru (×5); H to 1 Ru; C to 2 Ru; O to 2 Ru"}}, "at_the_top": {"bonds_to_the_slab_Å": {"Ru1–Ru(s)": [2.65, 2.77, 2.81, 2.84, 2.9], "C2–Ru(s)": [2.48], "H3–Ru(s)": [1.93], "C10–Ru(s)": [2.17], "C12–Ru(s)": [2.4], "C13–Ru(s)": [2.16], "C20–Ru(s)": [2.45], "C31–Ru(s)": [2.29, 2.46], "O38–Ru(s)": [2.04, 2.04]}, "own_bonds_Å": {"Ru1–C2": 2.21, "C2–H3": 1.15, "Ru1–C5": 2.22, "C2–C5": 1.44, "C5–C6": 1.52, "C5–C10": 1.49, "C10–C12": 1.46, "C12–C13": 1.42, "C12–C16": 1.51, "Ru1–C20": 2.31, "Ru1–C23": 2.2, "C20–C23": 1.44, "C23–C24": 1.51, "Ru1–C28": 2.26, "C23–C28": 1.45, "C28–C30": 1.46, "C30–C31": 1.47, "C30–C34": 1.43, "C34–H35": 1.39, "H35–O38": 1.19}, "bader_charge_e": -0.79, "bader_charges_e": {"Ru1": 0.39, "C2": -0.23, "C5": -0.06, "C6": 0.03, "C10": -0.12, "C12": -0.08, "C13": -0.13, "C16": 0.02, "C20": -0.22, "C23": -0.07, "C24": 0.04, "C28": -0.11, "C30": -0.04, "C31": -0.27, "C34": -0.18, "O38": -0.94}, "work_function_eV": {"the_layer_alone": 5.87, "with_it": 4.62}, "wavenumbers_cm-1": "1264i 69 82 89 99 111 117 130 138 155 171 181 197 222 224 232 239 254 264 276 287 303 331 338 345 358 363 370 381 414 417 455 461 468 497 543 574 576 586 588 600 641 646 684 778 796 818 835 840 888 907 919 946 947 954 965 979 988 995 997 1003 1006 1021 1023 1039 1069 1081 1161 1195 1208 1246 1262 1267 1321 1324 1327 1344 1349 1356 1359 1368 1371 1384 1392 1418 1424 1424 1427 1438 1448 1451 1453 1461 2388 2916 2925 2928 2949 2958 2979 2982 2987 2989 2991 2993 3014 3018 3021 3039 3054 3060 3068 3083 3112", "to_the_nearest_spectators_Å": ["H32–O(l) 2.10", "H33–O(l) 2.16", "H15–O(l) 2.37"], "structure_Å": "Ru1 0.00 0.00 0.82; C2 0.11 -2.17 1.22; H3 0.74 -2.82 0.52; H4 -0.74 -2.68 1.69; C5 0.93 -1.49 2.18; C6 0.70 -1.93 3.61; H7 1.22 -1.31 4.35; H8 1.11 -2.95 3.69; H9 -0.37 -2.00 3.87; C10 2.26 -0.88 1.93; H11 2.37 0.04 2.53; C12 3.50 -1.65 2.01; C13 3.46 -3.06 1.80; H14 4.24 -3.66 2.27; H15 2.49 -3.55 1.70; C16 4.68 -0.99 2.69; H17 4.77 0.07 2.41; H18 5.62 -1.51 2.47; H19 4.51 -1.04 3.78; C20 0.21 2.00 1.95; H21 -0.40 2.77 1.47; H22 1.11 2.40 2.44; C23 -0.46 1.00 2.72; C24 -0.06 0.86 4.16; H25 -0.44 1.77 4.67; H26 1.03 0.86 4.31; H27 -0.52 0.01 4.67; C28 -1.70 0.42 2.24; H29 -1.96 -0.55 2.68; C30 -2.88 1.22 1.95; C31 -4.18 0.54 1.82; H32 -4.21 -0.42 2.36; H33 -5.01 1.15 2.19; C34 -2.86 2.64 2.10; H35 -2.17 3.36 1.13; H36 -2.16 3.02 2.86; H37 -3.84 3.13 2.13; O38 -1.68 4.15 0.39; Ru(s) -0.47 1.21 -1.63; Ru(s) 0.85 -1.17 -1.63; Ru(s) -1.73 -1.05 -0.89; Ru(s) 1.46 2.20 -0.14; Ru(s) 2.74 -0.25 -0.09; Ru(s) -0.47 -3.37 -0.87; Ru(s) 4.18 -2.46 -0.15; Ru(s) -5.51 1.46 -0.03; Ru(s) -4.27 -0.84 -0.01; Ru(s) -1.78 3.58 -1.56; Ru(s) 0.21 4.66 -0.17; O(l) -3.86 -2.18 1.27; O(l) -6.28 2.62 1.24; O(l) 2.43 -4.97 -0.20"}}, "notes": ["Ru(dmpd)2* is bound differently on the clean face (Ru to 5 Ru; C to 1 Ru (×6); H to 1 Ru (×2); C to 2 Ru), so the two faces' values are of unlike states.", "Some of the clean face's values are from a cell of another width."], "doubts": ["Some of these results are doubtful; see the notes after them."], "notes_on_the_results": {"doubts": ["In rev-vdW-DF2 1 of 4 starts of Ru(dmpd)2* on the clean face didn't stay as they were. The lowest of those became Ru(CH3C(CH)CHC(CH2)CH3)(dmpd)* + H*, 0.27 eV below the given state, which may be short-lived."]}, "run_times": ["a search for a fragment's layers with the learned potential PET-MAD (140 atoms): 4,876 s on 16 vCPUs (AMD EPYC).", "anneals by molecular dynamics, and relaxations with a learned potential, and not DFT (110 atoms): 48 s on one shared H100.", "relaxations with a learned potential, and not DFT (110 atoms): 1 s on one shared H100.", "rev-vdW-DF2 relaxation of a slab in our DFT code, 5 runs (110 atoms): 116 to 592 s each on 16 vCPUs (AMD EPYC, Intel Xeon).", "rev-vdW-DF2 single point on a slab in our DFT code, with a search for lower electronic states, 4 runs (110 to 148 atoms): 81 to 1,042 s each on 16 vCPUs (AMD EPYC).", "a search for a fragment's poses with the learned potential PET-MAD (137 atoms): 2,494 s on 16 vCPUs (Intel Xeon).", "a search for a step's saddles with the learned potential PET-MAD, 2 runs (138 to 148 atoms): 3,759 to 4,456 s each on 16 vCPUs (Intel Xeon).", "a search for a fragment's poses among spectators with the learned potential PET-MAD (147 atoms): 1,916 s on 16 vCPUs (AMD EPYC).", "rev-vdW-DF2 search for a saddle and its ends in our DFT code, with the learned potential PET-MAD choosing the steps (148 atoms): 2,569 s on 16 vCPUs (Intel Xeon).", "r²SCAN+rVV10 single point on a slab in our DFT code, with a search for lower electronic states, 2 runs (110 to 148 atoms): 335 to 352 s each on 16 vCPUs (AMD EPYC).", "optB88-vdW single point on a slab in our DFT code, with a search for lower electronic states, 2 runs (110 to 148 atoms): 96 to 280 s each on 16 vCPUs (AMD EPYC, Intel Xeon).", "RPBE single point on a slab in our DFT code, with a search for lower electronic states, 2 runs (110 to 148 atoms): 61 to 148 s each on 16 vCPUs (AMD EPYC, Intel Xeon).", "rev-vdW-DF2 force constants of an adsorbate by finite differences in our DFT code, 7 runs (148 atoms): 1,226 to 2,437 s each on 16 vCPUs (AMD EPYC, Intel Xeon)."]}